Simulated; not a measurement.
{"formula": "Ba3Zr2O7", "space_group": "I4/mmm", "property": "point defect", "of": {"defect": "interstitial H"}, "method": {"name": "DD-RSH-CAM supercell at one k-point, with the atoms held where r²SCAN left them after a search in PBEsol, and corrected for its size", "program": "VASP 6.6.1, with our DFT code for the band gap and the permittivities, and pydefect 0.10.1 for the correction", "known_error": "Hydrogen's levels were 0.13 eV from measured ones on average in eight semiconductors, though in wide gaps it came out deep where a shallow state is also seen."}, "notes": ["Charges from +1 to −1 were calculated, in a supercell of 108 atoms whose images lie 12.6 Å apart. There, at one mean-value k-point, away from Γ, VASP relaxed eleven defect structures with PBEsol, and then, with r²SCAN, the best at each charge that the defect held. A relaxation stops, often at its first step in the second functional, once it is predicted to gain under 4 meV more in the first or 8 meV in the second, and that gain is counted. One that runs out of steps may have up to 50 meV left. The size correction (after Kumagai and Oba) uses a static permittivity of 24 to 45 by axis.", "VASP then ran DD-RSH-CAM on four of the defect's structures and on the perfect cell, with the atoms held. Those are the states that were stable in r²SCAN or might become so, and the hybrid hasn't tested any other charge. The valence-band top is the perfect cell's highest level, moved by r²SCAN's step from its k-point to the true top, and the gap of 5.9 eV is DD-RSH-CAM's by our DFT code. DD-RSH-CAM's share of exact exchange falls from 100% at short range to 23% at long range, which is the inverse of the crystal's electronic permittivity, and is half way between at 0.3 Å. Where a band edge is made of d levels whose shell isn't full, DD-RSH-CAM's gap can be far too wide: by 1 to 3 eV in the monoxides from MnO to NiO (Liu et al., 2020, J. Phys.: Condens. Matter 32, 015502). In our tests it is 0.7 eV too wide in TiO₂, whose shell is empty, and in LiCoO₂, whose cobalt has no moment, it is 6.5 eV where HSE06 gives 4.2.", "Only its likeliest places were calculated, so a lower one may have been missed. Only the nearest neighbours are listed, so longer bonds may be left out.", "The remaining notes are on the crystal's structure and ground state.", "The gap in r²SCAN is typically 20 to 30% too narrow, by our tests."], "values": {"host_band_gap_eV": 5.93, "stable_charges": [1, -1], "transition_levels": [{"charges": "+1/-1", "above_valence_band_eV": 4.24, "below_conduction_band_eV": 1.69}]}, "structure": {"cell": {"a": 4.204, "c": 21.853}, "sites": [["Ba", "2a", 0, 0, 0], ["Ba", "4e", 0, 0, 0.186], ["Zr", "4e", 0, 0, 0.4027], ["O", "2b", 0, 0, 0.5], ["O", "4e", 0, 0, 0.307], ["O", "8g", 0, 0.5, 0.0962]], "relaxed_in": "r²SCAN", "starting_structure": "a calculated one from the Materials Project"}, "ground_state": {"method": "r²SCAN", "program": "our DFT code", "energy_above_hull_meV_per_atom": 0, "magnetic_order": "none"}, "notes_on_the_results": {"notes": ["As the Fermi level rises through the gap, the defect's charge goes from +1 to −1. (+1/−1) lies 4.24 eV above the valence-band top and 1.69 eV below the conduction-band bottom. It takes more than one electron at once (negative U), and there the charge 0 lies 1.42 eV higher.", "Counting from the valence-band top, the study from r²SCAN's energies, in HSE06's gap of 4.7 eV, has (+1/−1) at 3.29 eV. That puts (+1/−1) 1.39 eV below HSE06's conduction-band bottom.", "At a charge of +1, it has 1 O at 0.96 Å. At a charge of −1, it has 4 Ba at 2.48 Å and 4 O at 2.74 Å."]}, "run_times": {"this_property": ["Our DFT code, r²SCAN DFPT permittivity and Born charges with their ground state (12 atoms, 64 k-points, further k-points of its own for the field's response): 14 s on 16 vCPUs (AMD EPYC).", "Our DFT code, RPA@r²SCAN dielectric matrix at one q-point with its ground state (12 atoms, 9 k-points, 805 empty bands, 150 eV screening cutoff): 15 s on 16 vCPUs (AMD EPYC).", "Our DFT code, DD-RSH-CAM single point (12 atoms, 25 k-points): 19 s on 16 vCPUs (AMD EPYC).", "Our DFT code, DD-RSH-CAM's screened stand-in single point with band energies (12 atoms, 25 k-points, bands at 5 k-points): 39 s on 16 vCPUs (AMD EPYC).", "Our DFT code, r²SCAN single point (12 atoms, 64 k-points): 7 s on 4 vCPUs (Intel Xeon 6975P-C).", "Our DFT code, HSE06 single point with band energies (12 atoms, 25 k-points, bands at 5 k-points): 49 s on 16 vCPUs (AMD EPYC).", "Our DFT code, r²SCAN single point with band energies (12 atoms, 147 k-points, bands at 4 k-points): 11 s on 4 vCPUs (AMD EPYC).", "Our DFT code, r²SCAN DFPT Γ-point phonons, permittivity and Born charges with their ground state (12 atoms, 64 k-points, further k-points of its own for the field's response): 58 s on 4 vCPUs (AMD EPYC).", "pydefect, finite-size charge corrections, 18 runs: 2 to 4 s each on 4 vCPUs, summing to 48 s.", "Its runs, timed or not, include those on the perfect crystal, and the semilocal search for the defect's structures."]}}